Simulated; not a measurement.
{"formula": "Ta2Se3", "space_group": "C2/m", "property": "electric field gradients and quadrupole couplings", "method": {"name": "r²SCAN", "program": "dft", "known_error": "In our tests on 74 crystals, none a known magnet or with a U, 83 quadrupole couplings lay typically 10% from the measured ones, but small ones can be far off, and in four salts with nearly degenerate d orbitals Fe's Mössbauer splittings were mostly 1.6 to 3 times too large."}, "notes": ["The gradients are for atoms at rest. Vzz is the tensor's principal value of largest size. A coupling is the size of eQVzz/h, for the isotope's tabulated quadrupole moment Q (Stone, IAEA, INDC(NDS)-0833, 2021). A site's number counts its element's sites in the structure's order.", "Spin–orbit coupling is left out, which can move the gradients at and beside Ta. In our tests it moved some heavy elements' by next to nothing, and Bi's in Bi₂Se₃ by over half.", "The gradients are those of the magnetic state, whose order, uneven filling of the orbitals or slight distortion can give a site a gradient or an asymmetry that the structure's symmetry forbids. Where it makes a site's atoms differ, the largest is given. An NQR line leaves out the hyperfine field of that order, which would split it."], "caution": "Some of these results are doubtful; see the notes after them.", "values": {"sites": {"Ta1": {"Vzz_1e21_V_per_m2": 14.7, "asymmetry": 0.26, "Vzz_axis": "at 17° to its shortest bond (to Se)", "isotope": "181Ta", "quadrupole_coupling_size_MHz": 1124, "highest_NQR_line_MHz": 239}, "Ta2": {"Vzz_1e21_V_per_m2": -6.88, "asymmetry": 0.13, "Vzz_axis": "along a", "isotope": "181Ta", "quadrupole_coupling_size_MHz": 527, "highest_NQR_line_MHz": 113}, "Se1": {"Vzz_1e21_V_per_m2": 4.23, "asymmetry": 0.35}, "Se2": {"Vzz_1e21_V_per_m2": -3.82, "asymmetry": 0.9}, "Se3": {"Vzz_1e21_V_per_m2": -9.98, "asymmetry": 0.35}}}, "structure": {"cell": {"a": 14.328, "b": 3.417, "c": 9.997, "beta": 122.72}, "sites": [["Ta", "4i", 0.1674, 0, 0.3802], ["Ta", "4i", 0.2551, 0, 0.1274], ["Se", "4i", 0.0948, 0, 0.8294], ["Se", "4i", 0.3715, 0, 0.4606], ["Se", "4i", 0.3764, 0, 0.8467]], "relaxed_in": "r²SCAN", "starting_structure": "a guess, made by putting other elements into another crystal's structure, and relaxing or resizing it with learned potentials"}, "ground_state": {"method": "r²SCAN", "program": "dft", "energy_above_hull_meV_per_atom": 12, "magnetic_order": "ferromagnetic", "kind_of_order_is_decided_in_this_method": false}, "notes_on_the_results": {"notes": ["By Löwdin's projections, Ta1's d orbitals hold 4.02 electrons, and dxy + dx²−y² − (dxz + dyz)/2 − dz² is −0.09, with z along the axis of Vzz; Ta2's d orbitals hold 4.01 electrons, and dxy + dx²−y² − (dxz + dyz)/2 − dz² is −0.01, with z along the axis of Vzz. These counts move charge from anions to cations, so they compare only between sites with like neighbours, and to about 0.03 electron. A positive imbalance makes Vzz more positive, but uneven p orbitals, which aren't counted, often outweigh it.", "At Se1, Se2 and Se3, a coarser mesh of k-points may change the gradient by up to a quarter, or by 0.04 × 10²¹ V/m² where it is small.", "Where the asymmetry is near 1, Vzz's sign and axis say little.", "The remaining notes are on the crystal's structure and ground state.", "The magnetic order is undecided, since the lowest states are too close to rank with confidence. DFT often gives a metal weak moments that the real one lacks, so this one's may not be real."]}, "run_times": {"this_property": ["r²SCAN single point with electric field gradients, 2 runs (10 atoms, spin-polarised): 95 s (960 k-points) and 2.8 min (1,920 k-points) on 16 vCPUs (AMD EPYC).", "r²SCAN single point (10 atoms, 400 k-points, spin-polarised): 50 s on 16 vCPUs (AMD EPYC).", "Together these used 83 vCPU-minutes."]}}